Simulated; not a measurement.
{"formula": "MgCd2S3", "space_group": "Imm2", "property": "point defect", "of": {"defect": "F on S's site", "site": ["S", "2b", 0, 0.5, 0.2676]}, "method": {"name": "r²SCAN supercell at one k-point, searched from several starting structures in PBEsol, corrected for its size, and set against HSE06's band edges", "program": "VASP 6.6.1, with our DFT code for the band edges and the permittivity, and pydefect 0.10.1 for the correction", "known_error": "Twenty donors' levels were 0.15 eV from measured ones on average, but the seven deeper than 0.1 eV were 0.4 off and the worst 1.4; formation energies were 0.5 eV off for Schottky and Frenkel pairs, nearly all in halides, and a like calculation of neutral oxygen vacancies was 0.8 eV off."}, "notes": ["The remaining notes are on the crystal's structure and ground state.", "The gap in r²SCAN is typically 20 to 30% too narrow, by our tests."], "caution": "Some of these results are doubtful; see the notes after them.", "structure": {"cell": {"a": 4.107, "b": 12.308, "c": 5.796}, "sites": [["Mg", "2a", 0, 0, 0], ["Cd", "4d", 0, 0.3347, 0.0031], ["S", "2b", 0, 0.5, 0.2676], ["S", "4d", 0, 0.162, 0.2444]], "relaxed_in": "r²SCAN", "starting_structure": "a calculated one from the Alexandria database"}, "values": {"host_band_gap_eV": 2.78, "stable_charges": [1, -1], "further_charges_may_be_stable": true, "transition_levels": [{"charges": "+1/-1", "above_valence_band_eV": 2.33, "below_conduction_band_eV": 0.45}], "formation_energy_with_fermi_level_at_valence_band_top_eV": {"+1": -0.47, "-1": 4.18}, "formation_energy_with_fermi_level_in_mid_gap_eV": 0.92, "growth_for_these_energies": {"favours_the_defect": "most", "chemical_potentials_from_elements_at_0_K_eV": {"F": -4.89, "S": -1.62}, "in_equilibrium_with": ["the phases into which the crystal would decompose, in its place", "elemental Cd", "solid CdS from the Materials Project", "solid MgS from the Materials Project", "solid MgF₂ from the Materials Project"]}}, "ground_state": {"method": "r²SCAN", "program": "our DFT code", "energy_above_hull_meV_per_atom": 12, "magnetic_order": "none"}, "notes_on_the_results": {"notes": ["Charges from +1 to −1 were calculated, in a supercell of 48 atoms whose images lie 10.1 Å apart. There, at one mean-value k-point, away from Γ, VASP relaxed 13 defect structures with PBEsol, and then, with r²SCAN, the best at each charge that the defect held. A relaxation stops, often at its first step in the second functional, once it is predicted to gain under 4 meV more in the first or 8 meV in the second, and that gain is counted. One that runs out of steps may have up to 50 meV left. The size correction (after Kumagai and Oba) uses a static permittivity of 7.9 to 8.0 by axis. Of two sites it is on the one that is lowest at a charge of +1, by 0.48 eV in PBEsol. Its other charges were started only there, and on another site its levels may differ.", "Aligned by the mean electrostatic potential, HSE06's valence-band top lies 0.40 eV below r²SCAN's, and its conduction-band bottom 0.14 eV above r²SCAN's, whose gap is 2.24 eV with the supercell's settings. Unless it is said below, a deep level stays put while those edges move, so its depth changes by that edge's shift.", "The level (+1/−1) takes more than one electron at once, but there the charge 0 lies 0.05 eV higher with its electron self-trapped (and its self-interaction taken out), so near that a negative U isn't shown.", "At a charge of +1, it has 2 Mg at 1.94 Å, where S had 2 Mg at 2.46 Å and 2 Cd at 2.55 Å (of which 2 Cd are now 3.61 Å away), and lies 0.7 Å off the site. At a charge of −1, it has 2 Mg at 1.90 Å, where S had 2 Mg at 2.46 Å and 2 Cd at 2.55 Å (of which 2 Cd are now 3.17 to 3.22 Å away), and lies 1.3 Å off the site.", "These energies put the crystal 12 meV per atom above its competing phases of other formulas, which is within the functional's error, so it is taken as level with them, which narrows the chemical potentials' range or fixes them.", "The following capture's numbers are only for information, and aren't settled, since one of its two states is never stable. At a charge of 0 the defect can capture a hole from the valence-band top, which frees 2.38 eV. The atoms then move, by 11.9 amu^½ Å in mass-weighted distance, and give 1.19 eV to phonons, so the emission peaks at 1.18 eV. Of that relaxation, 0.15 eV is the correction for the cell's size, mostly for the ions' polarisation beyond it. The motion and its forces are only those within the cell. By the forces that set off that motion, the phonons' mean energy is 19 meV, and so the Huang–Rhys factor is 65. That makes the band 0.35 eV wide at half its height in the cold, and 0.60 eV at 300 K. The two states' parabolas cross 0.29 eV up, which is the classical barrier to capture without light. Any error in HSE06's gap passes into these energies. This capture is at the level (+1/0), 2.38 eV above the valence-band top and 0.40 eV below the conduction-band bottom. That isn't among the levels above, since the state at a charge of 0 misses being stable by 0.05 eV where it comes nearest. In that state the electron traps itself. It is shared by two Cd, which close from 5.00 to 3.55 Å and hold 21% of its orbital each.", "With the Fermi level at the valence-band top, the formation energy is 1.91 eV at a charge of 0. By these runs that charge is never stable.", "F₂ is taken as no richer than at 1000 K and 1 bar, and all else is at 0 K. With the Fermi level less than 0.47 eV above the valence-band top its energy is below zero, so it would form until it had pushed the Fermi level back.", "Only the nearest neighbours are listed, so longer bonds may be left out. HSE06 often makes so wide a gap too narrow, by a few tenths of an eV or, in the widest, by over 2 eV, so levels may lie further from one edge or both than is given, and one just inside the true gap may be missed. The edges' error also passes into the formation energies of charged states, and of those with a shallow or localised carrier.", "Another form of this crystal is 5 meV per atom lower, so this one may be unstable to a distortion that this supercell can't hold."]}, "run_times": {"this_property": ["Our DFT code, r²SCAN single point (6 atoms, 64 k-points): 7 s on 4 vCPUs (AMD EPYC).", "Our DFT code, HSE06 single point (6 atoms, 72 k-points): 27 s on 16 vCPUs (AMD EPYC).", "Our DFT code, r²SCAN single point with band energies (6 atoms, 135 k-points, bands at 4 k-points): 7 s on 4 vCPUs (AMD EPYC).", "Our DFT code, r²SCAN DFPT Γ-point phonons, permittivity and Born charges with their ground state (6 atoms, 120 k-points, further k-points of its own for the field's response): 30 s on 16 vCPUs (AMD EPYC).", "pydefect, finite-size charge corrections, 15 runs: 2 to 3 s each on 4 vCPUs (AMD EPYC), summing to 33 s.", "Its runs, timed or not, include those on the perfect crystal, and any on an element, but not those behind its hull of competing phases."]}}